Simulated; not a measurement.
{"formula": "C20H13BrClN3O", "space_group": "P-1", "property": "relaxed structure and formation energy", "method": {"name": "r²SCAN+rVV10", "program": "dft", "known_error": "On molecular and organic crystals with hydrogen in our tests, none with a Hubbard U, it put 14 formation energies 0.1 eV per atom below their measured enthalpies, and made volumes 5% too small, on average. Its competing phases and elements may have used any of our builds. Put on one zero, their energies agreed within 0.13 meV per atom in nine of ten, but about one magnetic run in fifty ended in another state."}, "notes": ["The hull is built from a list of measured and predicted phases of these elements, in the same method. Most of those were relaxed by a learned potential and then loosely by DFT, which in a few left the potential's cell as it was.", "The formation energy leaves out zero-point energy, which matters with so much hydrogen.", "The cohesive energy is relative to free atoms, and not to free molecules.", "An organic compound can lie far above the hull and still keep, since its bonds change only over high barriers.", "The groups are judged by their atoms' distances, and leave out bonds to metals.", "A label such as C1 counts that element's sites, in the structure's order.", "The formation energy is relative to graphite, H₂ molecules, O₂ molecules, N₂ molecules, solid Br₂ and Cl₂ molecules.", "Our list of phases has no other structure of this formula, so none was compared.", "In a crystal of molecules, the gap in r²SCAN+rVV10 was typically 35 to 45% narrower than by G₀W₀ in our tests."], "values": {"formation_energy_eV_per_atom": -0.004, "energy_above_hull_meV_per_atom": 318, "cohesive_energy_eV_per_atom": 5.25, "band_gap_eV": 2.55, "gap_is_direct": true, "least_direct_gap_eV": 2.55, "density_g_per_cm3": 1.71, "volume_Å3_per_atom": 10.63, "magnetic_order": "none", "covalent_groups_of_non_metals_per_formula_unit": {"C20H13BrClN3O": 1}, "dimensions_of_bonding": 0, "is_polar": false, "nearest_neighbours_Å": {"C–H": 1.08, "C–O": 1.22, "C–N": 1.31, "C–C": 1.38, "C–Cl": 1.75, "C–Br": 1.9}, "neighbours": {"C1": "2 N at 1.33 and 1.36 Å and 1 C at 1.42 Å", "C2": "1 N at 1.31 Å, 1 C at 1.42 Å (N–C–C 127°) and 1 Cl at 1.75 Å", "C3, C4, C8 and C13": "3 C at 1.39 to 1.47 Å", "C5": "1 H at 1.10 Å, 1 O at 1.22 Å and 1 C at 1.47 Å (O–C–C 126°)", "C6 and C9": "1 N at 1.31 to 1.41 Å and 2 C at 1.39 to 1.48 Å", "C7, C11, C12, C15, C16, C17, C18, C19 and C20": "1 H at 1.08 to 1.09 Å and 2 C at 1.38 to 1.40 Å (C–C–C 119 to 121°)", "C10": "3 H at 1.09 Å and 1 C at 1.48 Å", "C14": "2 C at 1.39 Å (122° apart) and 1 Br at 1.90 Å", "H1, H2, H3, H4, H5, H6, H7, H8, H9, H10, H11, H12 and H13": "1 C at 1.08 to 1.10 Å", "O": "1 C at 1.22 Å", "N1": "1 C at 1.31 Å and 1 N at 1.37 Å (C–N–N 108°)", "N2": "2 C at 1.36 and 1.41 Å and 1 N at 1.37 Å", "N3": "2 C at 1.31 and 1.33 Å (114° apart)", "Br": "1 C at 1.90 Å", "Cl": "1 C at 1.75 Å"}, "lowest_mixture_of_other_formulas": [{"formula": "C", "share_of_atoms": 0.513}, {"formula": "NH3·H2O", "space_group": "Pbca", "share_of_atoms": 0.179, "formation_energy_eV_per_atom": -0.675}, {"formula": "NH4Br", "space_group": "P-43m", "share_of_atoms": 0.154, "formation_energy_eV_per_atom": -0.6, "structure_is_from": "the Materials Project"}, {"formula": "NH4Cl", "space_group": "P-43m", "share_of_atoms": 0.154, "formation_energy_eV_per_atom": -0.706, "structure_is_from": "the Materials Project"}], "energy_above_that_mixture_meV_per_atom": 318}, "structure": {"cell": {"a": 9.334, "b": 9.577, "c": 10.024, "alpha": 109.84, "beta": 99.81, "gamma": 89.63}, "sites": [["C", "2i", 0.0221, 0.4471, 0.2845], ["C", "2i", 0.0432, 0.2898, 0.4055], ["C", "2i", 0.1019, 0.771, 0.6505], ["C", "2i", 0.1252, 0.5985, 0.7783], ["C", "2i", 0.1514, 0.8987, 0.6165], ["C", "2i", 0.1697, 0.5014, 0.8579], ["C", "2i", 0.1849, 0.7879, 0.2637], ["C", "2i", 0.1901, 0.7101, 0.7444], ["C", "2i", 0.1889, 0.6457, 0.2729], ["C", "2i", 0.3135, 0.4877, 0.9406], ["C", "2i", 0.3143, 0.873, 0.2959], ["C", "2i", 0.321, 0.5889, 0.3119], ["C", "2i", 0.346, 0.7537, 0.7983], ["C", "2i", 0.3593, 0.1722, 0.1049], ["C", "2i", 0.403, 0.8035, 0.9452], ["C", "2i", 0.4129, 0.2233, 0.2522], ["C", "2i", 0.4396, 0.7399, 0.7003], ["C", "2i", 0.4472, 0.8182, 0.336], ["C", "2i", 0.4493, 0.6755, 0.343], ["C", "2i", 0.4493, 0.1585, 0.005], ["H", "2i", 0.0813, 0.8292, 0.231], ["H", "2i", 0.0804, 0.9196, 0.5263], ["H", "2i", 0.3082, 0.3902, 0.9725], ["H", "2i", 0.3111, 0.9836, 0.2895], ["H", "2i", 0.3233, 0.478, 0.3167], ["H", "2i", 0.3454, 0.5849, 0.0374], ["H", "2i", 0.331, 0.817, 0.0223], ["H", "2i", 0.3407, 0.2357, 0.329], ["H", "2i", 0.3985, 0.4759, 0.8756], ["H", "2i", 0.3962, 0.7008, 0.586], ["H", "2i", 0.4057, 0.1152, 0.8906], ["H", "2i", 0.4482, 0.3696, 0.6267], ["H", "2i", 0.4527, 0.1142, 0.6395], ["O", "2i", 0.2588, 0.9804, 0.6803], ["N", "2i", 0.06, 0.4102, 0.8465], ["N", "2i", 0.0577, 0.559, 0.2394], ["N", "2i", 0.1064, 0.3956, 0.3771], ["Br", "2i", 0.1572, 0.1175, 0.0393], ["Cl", "2i", 0.1565, 0.2182, 0.5219]], "relaxed_in": "r²SCAN+rVV10", "before_relaxation": {"source": "a measured one from the Crystallography Open Database", "space_group": "P-1", "cell": {"a": 9.383, "b": 9.778, "c": 10.107, "alpha": 108.08, "beta": 99.35, "gamma": 90.91}, "sites": [["C", "2i", 0.0224, 0.4528, 0.2853], ["C", "2i", 0.0421, 0.2922, 0.4011], ["C", "2i", 0.1023, 0.7678, 0.654], ["C", "2i", 0.1242, 0.5922, 0.7766], ["C", "2i", 0.1534, 0.8965, 0.6224], ["C", "2i", 0.1663, 0.495, 0.8543], ["C", "2i", 0.1875, 0.7912, 0.2667], ["C", "2i", 0.1889, 0.7052, 0.7448], ["C", "2i", 0.1915, 0.6513, 0.275], ["C", "2i", 0.3104, 0.483, 0.9376], ["C", "2i", 0.3166, 0.8752, 0.2986], ["C", "2i", 0.3222, 0.5968, 0.3124], ["C", "2i", 0.3458, 0.7492, 0.7985], ["C", "2i", 0.3613, 0.1756, 0.1078], ["C", "2i", 0.4013, 0.8031, 0.9419], ["C", "2i", 0.4131, 0.2303, 0.252], ["C", "2i", 0.4401, 0.7319, 0.7016], ["C", "2i", 0.4479, 0.8222, 0.3375], ["C", "2i", 0.4504, 0.6838, 0.3436], ["C", "2i", 0.4516, 0.1582, 0.0099], ["H", "2i", 0.0981, 0.828, 0.2398], ["H", "2i", 0.0981, 0.9186, 0.5451], ["H", "2i", 0.3063, 0.397, 0.9676], ["H", "2i", 0.3152, 0.9706, 0.2938], ["H", "2i", 0.3243, 0.5011, 0.3168], ["H", "2i", 0.3341, 0.5688, 0.0211], ["H", "2i", 0.338, 0.8137, 0.0083], ["H", "2i", 0.349, 0.2417, 0.3178], ["H", "2i", 0.385, 0.4751, 0.8786], ["H", "2i", 0.4033, 0.6939, 0.6032], ["H", "2i", 0.4142, 0.1205, 0.9115], ["H", "2i", 0.4598, 0.353, 0.6307], ["H", "2i", 0.4647, 0.1187, 0.6402], ["O", "2i", 0.2585, 0.9754, 0.6859], ["N", "2i", 0.0576, 0.4037, 0.8438], ["N", "2i", 0.0591, 0.5642, 0.2414], ["N", "2i", 0.1066, 0.3995, 0.376], ["Br", "2i", 0.1596, 0.1213, 0.0451], ["Cl", "2i", 0.1522, 0.2213, 0.5174]]}}, "measured": ["Measured at 120 K: a = 9.383 Å, b = 9.778 Å, c = 10.107 Å, α = 108.08°, β = 99.35° and γ = 90.91° (Quiroga et al., Acta Crystallographica C, 2012; COD 2018362). The relaxed volume is 4.4% smaller. In the measured cell, the relaxed fractional coordinates put every atom but H within 0.09 Å of its measured place, and every H within 0.24 Å. A measured place of H is often rough, above all where it was found with X-rays, which hardly see H and put it too near the atom that it is bonded to."], "notes_on_the_results": {"notes": ["DFT reaches this structure both by itself and after a learned potential has taken the relaxation's first steps. No distortion of lower symmetry was looked for, except any that an order of spins or orbitals brings, so the crystal may be unstable against one.", "The strongest bonds, judged by their lengths, form separate C₂₀H₁₃ON₃BrCl groups, and the shortest contact between those is H–H at 2.27 Å. Between atoms other than H it is C–C at 3.15 Å.", "No moments survive from a start with parallel spins.", "The band gap is direct, at the zone-boundary point k = (0, 0.5, 0). Here k is in the reciprocal axes of the conventional cell."]}, "run_times": {"relaxation_and_ground_state": ["The learned potential PET-MAD, first guess at the structure, which DFT may not use (78 atoms): 41 s on 4 vCPUs (AMD EPYC).", "r²SCAN+rVV10 single point, 2 runs (78 atoms, 18 k-points, spin-polarised): 20 to 33 s each on 16 vCPUs (Intel Xeon).", "r²SCAN+rVV10 relaxation, 4 runs (78 atoms): from 8 s (18 k-points, 2 steps) to 50 s (8 k-points, 13 steps) on 16 vCPUs, summing to 2.2 min.", "r²SCAN+rVV10 single point with band energies, 2 runs (78 atoms, 18 k-points): 20 s (bands at 24 k-points) and 63 s (bands at 96 k-points) on 16 vCPUs (Intel Xeon).", "Together these used 74 vCPU-minutes."]}}